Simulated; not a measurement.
{"fragment": "CH3F", "formula": "CH3F", "face": "NiAl(110)", "about": "Part of a network of reactions for the thermal atomic layer deposition of NiAl on itself. The slab was cut from the crystal at rev-vdW-DF2's lattice (a = 2.881 Å), and is 6.2 Å thick, with its lowest 50% of atoms held and Al and Ni outermost. In rev-vdW-DF2 it had the lowest surface energy of 8 endings of 5 low-index faces that aren't polar, each in its smallest cell, at chemical potentials midway between those of the film's equilibria with its two neighbouring solids. In rev-vdW-DF2's tests of this slab with Cl, CO and an adatom, a finer k-mesh than the energies' moved an energy of adsorption by up to 0.02 eV (1.2%), a wider cell (where the site was the same) by 0.01 eV (1.1%), and more held layers by 0.04 eV (2.9%), where the percentages are of those energies' mean size.", "method": "Plane-wave PAW DFT. rev-vdW-DF2 made the structures and vibrations, from starts that learned potentials proposed, and r²SCAN+rVV10, optB88-vdW and RPBE are single points on those structures. optB88-vdW is close kin to rev-vdW-DF2, so their agreement shows little, and RPBE has no dispersion, so it binds large fragments too weakly. A star marks what is adsorbed. Each fragment is alone in its cell on a clean face, where a film that grows is crowded and rough. Energies are electronic, with no zero-point energy unless they say so. The slab is Al32Ni32, with its lowest 32 atoms held, in a cell of 0.94 nm² by 25 Å, with a dipole correction. Its k-mesh is 2×2 shifted for structures and 3×3 for energies, which are extrapolated from a Gaussian smearing of 0.2 eV. Each energy had a search for lower electronic states. rev-vdW-DF2's also tested for a magnet, and the other methods have spin only where it found one. Free molecules and solids were relaxed in rev-vdW-DF2 too, in cells and meshes of their own, and each method has one cutoff for them and the slab. Atoms count as bonded within 1.22 times the sum of their covalent radii plus 0.1 Å, and hollows of different stacking aren't told apart. Wavenumbers are with the slab held still, so by the reduced mass the stretch of a bond to one of its atoms is too low, by up to about half where that atom is much the lighter.", "search": "The learned potential PET-MAD relaxed 40 starts, which were made by docking it at random sites. It then tried 16 changes to the lowest. Another learned potential relaxed 96 more starts. DFT relaxed 5 of the proposed structures.", "known_errors": ["Against 9 binding energies of H, O and small molecules on Ru, Rh and Ir, derived from measurements, the mean absolute error was 0.33 eV (29% of the mean size) in rev-vdW-DF2, 0.49 (43%) in r²SCAN+rVV10, 0.33 (29%) in optB88-vdW and 0.29 (25%) in RPBE. In rev-vdW-DF2, all of them were too strong. RPBE's error is mostly that of NH₃ and two alkanes, which it binds too weakly or not at all. In rev-vdW-DF2, 7 differences between them of over 0.2 eV (0.61 on average) were 25% off, and 100% had the right sign. So rev-vdW-DF2 missed our pass mark (0.2 eV and 25%, with differences under 50% off and 85% right in sign). Trends between faces are barely tested. No measured case had a halogen, a precursor or a large ligand, or was on Mo or a compound.", "A random 75 early fragments were searched again, about three times as hard and from another seed. In rev-vdW-DF2 that found a state over 0.1 eV lower (3% of a mean formation energy) in 6 of them, by at most 0.8 eV. The larger ones among them had had about 50 to 65 starts on PET-MAD, where later ones have 112."], "adsorption_energy_eV": {"reaction": "CH3F(g) → CH3F*", "rev-vdW-DF2": -0.25, "r²SCAN+rVV10": -0.3, "optB88-vdW": -0.3, "RPBE": 0.1, "range": "0.40 eV, 168% of their mean size (0.05 eV without RPBE)", "signs": "differ, but only by RPBE's"}, "formation_energy_eV": {"reaction": "CH4(g) + HF(g) → CH3F* + H2(g)", "rev-vdW-DF2": 0.86, "r²SCAN+rVV10": 0.9, "optB88-vdW": 0.78, "RPBE": 1.31, "range": "0.53 eV, 55% of their mean size (0.12 eV without RPBE)", "signs": "agree"}, "desorption": {"about": "Whole, by detailed balance with an ideal gas, assuming that every collision sticks with no barrier, on 15 sites a nm². It may react sooner. The adsorbate's atoms vibrate harmonically on a rigid slab, with imaginary modes and those under 50 cm⁻¹ raised to that, which understates the entropy of what is loosely bound.", "°C": [200, 300, 400], "rev-vdW-DF2_zero_point_change_on_adsorbing_eV": 0.03, "free_energy_of_adsorption_at_10_Pa_eV": {"rev-vdW-DF2": [0.77, 0.97, 1.16], "r²SCAN+rVV10": [0.72, 0.91, 1.11], "optB88-vdW": [0.73, 0.92, 1.12]}, "log10_rate_constant_per_s": {"rev-vdW-DF2": [12.4, 12.6, 12.8], "r²SCAN+rVV10": [11.8, 12.1, 12.4], "optB88-vdW": [11.9, 12.2, 12.4], "range": [0.6, 0.5, 0.4]}, "unbound_at_this_structure_or_too_weakly_bound_for_a_rate_in": ["RPBE"]}, "in_rev-vdW-DF2": {"bonded": "F to 1 Al", "bonds_to_the_slab_Å": {"F5–Al(s)": [2.33]}, "own_bonds_Å": {"C1–H2": 1.1, "C1–H3": 1.1, "C1–H4": 1.09, "C1–F5": 1.43}, "bader_charge_e": -0.08, "bader_charges_e": {"C1": 0.48, "H2": 0.05, "H3": 0.05, "H4": 0.05, "F5": -0.7}, "work_function_eV": {"clean": 4.89, "with_it": 4.17}, "largest_move_of_a_slab_atom_Å": 0.08, "wavenumbers_cm-1": "44 60 67 81 95 157 906 1139 1141 1409 1423 1432 2959 3055 3072", "structure_Å": "C1 0.00 0.00 3.23; H2 0.05 1.07 2.98; H3 -0.99 -0.41 2.98; H4 0.28 -0.20 4.27; F5 0.96 -0.68 2.42; Al(s) 0.92 -0.65 0.08"}, "run_times": ["a search for a fragment's poses with the learned potential PET-MAD (69 atoms): 148 s on 16 vCPUs (AMD EPYC).", "relaxations with a learned potential, and not DFT (69 atoms): 8 s on one shared H100.", "rev-vdW-DF2 relaxation of a slab, 6 runs (64 to 69 atoms): 23 to 312 s each on 16 vCPUs (AMD EPYC).", "rev-vdW-DF2 single point on a slab, with a search for lower electronic states, 3 runs (64 to 69 atoms): 12 to 226 s each on 16 vCPUs (AMD EPYC).", "r²SCAN+rVV10 single point on a slab, with a search for lower electronic states, 2 runs (64 to 69 atoms): 68 to 129 s each on 16 vCPUs (AMD EPYC).", "optB88-vdW single point on a slab, with a search for lower electronic states, 2 runs (64 to 69 atoms): 25 to 47 s each on 16 vCPUs (AMD EPYC).", "RPBE single point on a slab, with a search for lower electronic states, 2 runs (64 to 69 atoms): 17 to 53 s each on 16 vCPUs (AMD EPYC).", "rev-vdW-DF2 force constants of an adsorbate by finite differences in the DFT code (69 atoms): 553 s on 16 vCPUs (AMD EPYC)."]}